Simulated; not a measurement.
{"formula": "Pd9SnGe2", "space_group": "P4/mmm", "property": "relaxed structure and formation energy", "method": {"name": "r²SCAN", "program": "dft", "known_error": "On alloys and other crystals with few anions or none in our tests, it missed measured formation enthalpies by 0.05 eV per atom and volumes by 1.5% on average. Its competing phases and elements may have used any of our builds. Put on one zero, their energies agreed within 0.13 meV per atom in nine of ten, but about one magnetic run in fifty ended in another state."}, "notes": ["A learned potential took the relaxation's first steps, and DFT finished it. No distortion of lower symmetry was looked for, except any that an order of spins or orbitals brings, so the crystal may be unstable against one.", "The values with spin–orbit coupling rest on a further run, with no atom moved. All the others leave it out.", "The hull is built from a list of measured and predicted phases of these elements, in the same method. Most of those were relaxed by a learned potential and then loosely by DFT, which in a few left the potential's cell as it was.", "In our tests the cohesive energies of 22 transition metals missed by 0.4 eV per atom on average, and a compound carries its elements' errors in proportion.", "The states at the Fermi level are averaged over about 0.1 eV.", "A label such as Pd1 counts that element's sites, in the structure's order.", "The formation energy is relative to fcc Pd (ferromagnetic in r²SCAN, unlike the real metal; the moments lower that metal by about 10 meV per Pd atom), grey Sn and diamond Ge.", "Our list of phases has no other structure of this formula, so none was compared.", "r²SCAN puts grey tin, the reference for Sn, about 0.1 eV per atom too far below white tin, the metal (against the real difference in Mehl et al., arXiv:2010.07168). So a metal's formation energy can be about 0.1 eV too high for each Sn atom, as our fit to measured intermetallics also finds, with a wide scatter. That changes its energy above the hull only where elemental Sn is a competing phase."], "values": {"formation_energy_eV_per_atom": -0.397, "energy_above_hull_meV_per_atom": 63, "cohesive_energy_eV_per_atom": 4.39, "band_gap_eV": 0.0, "states_at_fermi_level_per_eV_per_atom": 0.23, "unenhanced_sommerfeld_coefficient_mJ_per_K2_per_mol_of_atoms": 0.55, "density_g_per_cm3": 11.13, "volume_Å3_per_atom": 15.19, "magnetic_order": "none", "formation_energy_with_spin_orbit_eV_per_atom": -0.393, "band_gap_with_spin_orbit_eV": 0.0, "states_at_fermi_level_with_spin_orbit_per_eV_per_atom": 0.25, "dimensions_of_bonding": 3, "is_polar": false, "nearest_neighbours_Å": {"Pd–Ge": 2.74, "Pd–Pd": 2.75, "Pd–Sn": 2.78}, "neighbours": {"Pd1": "4 Sn at 2.78 Å and 8 Pd at 2.84 Å [cuboctahedron]", "Pd2": "8 Pd (4 at 2.75 and 4 at 2.78 Å) and 4 Ge at 2.76 Å [cuboctahedron]", "Pd3": "8 Pd at 2.75 Å and 4 Ge at 2.78 Å [cuboctahedron]", "Pd4": "2 Ge at 2.74 Å, 8 Pd (2 at 2.75, 4 at 2.78 and 2 at 2.84 Å) and 2 Sn at 2.84 Å [cuboctahedron]", "Sn": "12 Pd (4 at 2.78 and 8 at 2.84 Å) [cuboctahedron]", "Ge": "12 Pd (4 at 2.74, 4 at 2.76 and 4 at 2.78 Å) [cuboctahedron]"}, "shortest_distances_of_other_pairs_Å": {"Ge–Ge": 3.86, "Sn–Sn": 3.94, "Sn–Ge": 3.95}, "lowest_mixture_of_other_formulas": [{"formula": "Pd3Ge", "space_group": "Pnma", "share_of_atoms": 0.667, "formation_energy_eV_per_atom": -0.439, "structure_is_by_analogy": true}, {"formula": "Pd3Sn", "space_group": "Pm-3m", "share_of_atoms": 0.333, "formation_energy_eV_per_atom": -0.5, "structure_is_from": "the Materials Project"}], "energy_above_that_mixture_meV_per_atom": 63}, "structure": {"cell": {"a": 3.937, "c": 11.763}, "sites": [["Pd", "1a", 0, 0, 0], ["Pd", "2e", 0, 0.5, 0.5], ["Pd", "2g", 0, 0, 0.337], ["Pd", "4i", 0, 0.5, 0.1738], ["Sn", "1c", 0.5, 0.5, 0], ["Ge", "2h", 0.5, 0.5, 0.3361]], "relaxed_in": "r²SCAN", "before_relaxation": {"source": "a calculated one from the Alexandria database", "space_group": "P4/mmm", "cell": {"a": 3.975, "c": 11.875}, "sites": [["Pd", "1a", 0, 0, 0], ["Pd", "2e", 0, 0.5, 0.5], ["Pd", "2g", 0, 0, 0.3368], ["Pd", "4i", 0, 0.5, 0.1735], ["Sn", "1c", 0.5, 0.5, 0], ["Ge", "2h", 0.5, 0.5, 0.3361]]}}, "notes_on_the_results": {"notes": ["No lower state came from starting with parallel spins."]}, "run_times": {"relaxation_and_ground_state": ["The learned potential PET-MAD, first guess at the structure, which DFT may not use (12 atoms): 9 s on 4 vCPUs (AMD EPYC).", "r²SCAN single point, 5 runs (12 atoms): from 12 s (243 k-points, light settings) to 38 s (50 k-points, spin-polarised) on 4 vCPUs (Intel Xeon), summing to 1.9 min.", "r²SCAN relaxation (12 atoms, 196 k-points, 5 steps): 18 s on 16 vCPUs (Intel Xeon).", "r²SCAN single point with band energies (12 atoms, 256 k-points, bands at 126 k-points): 16 s on 16 vCPUs (Intel Xeon).", "r²SCAN single point with density of states (12 atoms, 128 k-points, 1,024-point k-mesh for the density of states): 12 s on 16 vCPUs (Intel Xeon).", "r²SCAN+SOC single point with density of states (12 atoms, 128 k-points, 1,024-point k-mesh for the density of states): 33 s on 16 vCPUs (Intel Xeon).", "Together these used 29 vCPU-minutes."]}}